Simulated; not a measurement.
{"subject": "Diffusion of H along the Σ19 (116)[1-10] symmetric tilt boundary of W (bcc)", "series": ["Solutes and the host's own atoms diffusing along the Σ19 (116)[1-10] symmetric tilt boundary of W (bcc), in which the moving element changes", "Diffusion of H along grain boundaries of W (bcc), in which the boundary changes", "Diffusion of H along the Σ19 (116)[1-10] symmetric tilt boundary of metals, in which the host changes"], "method": "Plane-wave PAW r²SCAN, at a cutoff of 510 eV, with no spin–orbit coupling, zero-point energy, tunnelling or entropy. The periodic cell has 100 sites and one defect, 8.2 Å from its images. Its size is fixed, as are the atoms at its second boundary, 13.2 Å away. The perfect crystal's cell has 128 sites, and meshes that are about as dense. A learned potential proposed the defect's forms and the hops between them, some of several atoms at once, within about 4.5 Å of the boundary. An optimiser of ours then relaxed on r²SCAN's forces the forms that might be lowest, and the forms and saddles of the lowest routes, aiming at 0.03 eV/Å, on 6 k-points and with a Gaussian smearing of 0.25 eV. Those runs had no spin. Hops in which atoms pass from site to site in a ring round the cell were left out. Each relaxed hop was traced from end to end, in steps that move no atom by more than about 0.7 Å, so a short one may have no points but its ends and its top. No frequencies were calculated. Each energy is a single point on 33 k-points, with a search for lower electronic states, extrapolated from a smearing of 0.15 eV. There the program solves a few k-points and interpolates to the rest, and the search's trials take a coarser mesh. The other methods are such single points on r²SCAN's deciding structures, on 33 k-points, scaled to their own volume of W: PBEsol (480 eV, lengths × 0.9952) and RPBE (480 eV, lengths × 1.0091). Lengths, charges and moments are r²SCAN's. A route is a chain of hops that carries H on without end, at least partly along the named direction, and its migration barrier is its highest point over that defect's lowest form. Each activation energy counts from the lowest state in its own cell, so where the boundary binds the mover it can have a higher one than the crystal and still carry more. An activation energy adds the cost of forming that defect from the lowest state of H in the same cell, with the host's atoms taken from or given to the perfect crystal. H was made to travel only as an interstitial.", "known_errors": "In random cases without a gap, a second search, twice as hard and on another potential, changed the easiest direction's value by 0.03 eV on average (2% of the mean value), and by over 0.1 eV in 4 of 32, and the other direction's by 0.02 eV on average (1% of the mean value), and by over 0.1 eV in 3 of 32. In tests, mostly of metals' grain boundaries, a new search in a cell of about twice the area changed the easiest direction's value by 0.15 eV on average (8% of the mean value), and by over 0.1 eV in 7 of 12, and the other direction's by 0.13 eV on average (6% of the mean value), and by over 0.1 eV in 3 of 11. One ordered boundary or interface at 0 K isn't a real one, which is more disordered and has many routes.", "lab_check": "This sort missed its lab check, of activation energies in metals. Differences between guests in one metal were off by 0.41 eV, or 148% of their measured size. Differences between metals' self-diffusion were off by 0.50 eV, or 54% of their measured size. Most guests' measurements are of the triple product, which includes segregation, and were compared with the route's top over the guest in the perfect crystal. The median of three of our higher-energy boundaries stood for a polycrystal. Each was taken in its easiest direction, though a real polycrystal needs the harder ones too.", "clean_boundary": {"method": "r²SCAN", "crystal": "bcc", "sigma": 19, "disorientation_deg": 26.53, "energy_J_m2": 2.741, "excess_volume_A": 0.34, "work_of_separation_J_m2": 5.56, "roomiest_hole_radius_A": 2.26, "roomiest_hole_radius_in_the_bulk_A": 1.77, "repeat_in_coincidence_cells": 1, "found_by": "A search of 2,143 trials on interatomic potentials, ranked by the learned PET-MAD, varied the grains' slide, the boundary's number of atoms and its repeat, at the crystal's composition. r²SCAN relaxed the lowest candidates, and this is the lowest of those that ended soundly, or the simplest that ties with it."}, "in_the_perfect_crystal": [{"defect": "H on a site", "searched": {"PET-MAD": {"starts": 7, "forms": 2}, "r²SCAN": {"forms": 2}}, "forms": [{"form": "A", "H": {"neighbours_A": {"W": [1.87, 2.23, 2.26, 2.26, 2.28]}, "next_atom_beyond_those_A": 3.38, "Voronoi_volume_A3": 13.8, "from_the_nearest_W_site_A": 1.29, "Bader_charge_e": -0.4}, "over_the_lowest_form_eV": {"r²SCAN": 0.0}}], "lowest_form_over_the_lowest_state_of_H_here_eV": {"r²SCAN": 2.3, "PBEsol": 2.12, "RPBE": 2.0}}, {"defect": "H as an interstitial", "searched": {"PET-MAD": {"starts": 18, "forms": 1, "paths": 11}, "r²SCAN": {"forms": 1, "paths": 1}}, "forms": [{"form": "A", "H": {"neighbours_A": {"W": [1.83, 1.83, 1.84, 1.84]}, "next_atom_beyond_those_A": 2.86, "Voronoi_volume_A3": 8.8, "Bader_charge_e": -0.59}, "over_the_lowest_form_eV": {"r²SCAN": 0.0}}], "lowest_form_over_the_lowest_state_of_H_here_eV": {"r²SCAN": 0.0, "PBEsol": 0.0, "RPBE": 0.0}, "main_hops": [{"hop": 1, "between_forms": ["A", "A"], "atoms_that_move_A": [["H", 1.11]], "H_at_the_top": {"neighbours_A": {"W": [1.77, 1.77, 1.79]}, "next_atom_beyond_those_A": 2.31, "Voronoi_volume_A3": 8.9, "Bader_charge_e": -0.57}, "top_over_its_two_ends_eV": {"r²SCAN": [0.22, 0.22]}, "top_over_the_lowest_form_eV": {"r²SCAN": 0.22}}], "lowest_route_in_any_direction": {"hops_in_a_repeat": 4, "repeat_A": 3.17, "highest_hop": 1, "migration_barrier_eV": {"r²SCAN": 0.22, "PBEsol": 0.21, "RPBE": 0.2}}}], "at_the_boundary": [{"defect": "H on a site", "searched": {"PET-MAD": {"starts": 33, "forms": 19}, "r²SCAN": {"forms": 4}}, "forms": [{"form": "A", "H": {"height_A": 0.26, "neighbours_A": {"W": [1.96, 2.0, 2.01]}, "next_atom_beyond_those_A": 2.6, "Voronoi_volume_A3": 13.5, "from_the_nearest_W_site_A": 1.14, "Bader_charge_e": -0.46}, "over_the_lowest_form_eV": {"r²SCAN": 0.0}}], "lowest_form_over_the_lowest_state_of_H_here_eV": {"r²SCAN": 1.15, "PBEsol": 1.04, "RPBE": 1.01}}, {"defect": "H as an interstitial", "searched": {"PET-MAD": {"starts": 122, "forms": 69, "paths": 593}, "r²SCAN": {"forms": 13, "paths": 12, "further_tops_looked_at": 23}}, "forms": [{"form": "A", "H": {"height_A": 0.29, "neighbours_A": {"W": [1.95, 1.96, 1.97, 2.01]}, "next_atom_beyond_those_A": 3.16, "Voronoi_volume_A3": 12.3, "Bader_charge_e": -0.56}, "over_the_lowest_form_eV": {"r²SCAN": 0.0}}, {"form": "B", "H": {"height_A": 0.33, "neighbours_A": {"W": [1.91, 2.04, 2.06]}, "next_atom_beyond_those_A": 2.38, "Voronoi_volume_A3": 11.9, "Bader_charge_e": -0.46}, "over_the_lowest_form_eV": {"r²SCAN": 0.05}}, {"form": "C", "H": {"height_A": 0.65, "neighbours_A": {"W": [1.93, 2.05, 2.18, 2.19, 2.19]}, "next_atom_beyond_those_A": 3.11, "Voronoi_volume_A3": 12.1, "Bader_charge_e": -0.45}, "over_the_lowest_form_eV": {"r²SCAN": 0.09}}, {"form": "D", "H": {"height_A": 1.32, "neighbours_A": {"W": [1.97, 2.01, 2.02, 2.42, 2.51, 2.55]}, "next_atom_beyond_those_A": 3.28, "Voronoi_volume_A3": 11.5, "Bader_charge_e": -0.44}, "over_the_lowest_form_eV": {"r²SCAN": 0.18}}, {"form": "E", "H": {"height_A": 2.53, "neighbours_A": {"W": [1.8, 1.83, 1.85, 1.98]}, "next_atom_beyond_those_A": 2.58, "Voronoi_volume_A3": 9.8, "Bader_charge_e": -0.58}, "over_the_lowest_form_eV": {"r²SCAN": 0.73}}, {"form": "F", "H": {"height_A": 2.08, "neighbours_A": {"W": [1.8, 1.82, 1.83, 1.95]}, "next_atom_beyond_those_A": 3.0, "Voronoi_volume_A3": 9.9, "Bader_charge_e": -0.61}, "over_the_lowest_form_eV": {"r²SCAN": 0.82}}, {"form": "G", "H": {"height_A": 3.27, "neighbours_A": {"W": [1.82, 1.86, 1.87, 1.89]}, "next_atom_beyond_those_A": 2.78, "Voronoi_volume_A3": 9.0, "Bader_charge_e": -0.56}, "over_the_lowest_form_eV": {"r²SCAN": 0.93}}, {"form": "H", "H": {"height_A": 3.22, "neighbours_A": {"W": [1.83, 1.84, 1.84, 1.87]}, "next_atom_beyond_those_A": 2.63, "Voronoi_volume_A3": 8.8, "Bader_charge_e": -0.57}, "over_the_lowest_form_eV": {"r²SCAN": 1.01}}, {"form": "I", "H": {"height_A": 3.67, "neighbours_A": {"W": [1.81, 1.82, 1.83, 1.83]}, "next_atom_beyond_those_A": 2.8, "Voronoi_volume_A3": 8.7, "Bader_charge_e": -0.59}, "over_the_lowest_form_eV": {"r²SCAN": 1.06}}, {"form": "J", "H": {"height_A": 3.92, "neighbours_A": {"W": [1.81, 1.82, 1.83, 1.84]}, "next_atom_beyond_those_A": 2.83, "Voronoi_volume_A3": 8.7, "Bader_charge_e": -0.58}, "over_the_lowest_form_eV": {"r²SCAN": 1.1}}], "lowest_form_over_the_lowest_state_of_H_here_eV": {"r²SCAN": 0.0, "PBEsol": 0.0, "RPBE": 0.0}, "main_hops": [{"hop": 1, "between_forms": ["B", "B"], "atoms_that_move_A": [["H", 0.63]], "H_at_the_top": {"height_A": 0.62, "neighbours_A": {"W": [1.93, 2.07, 2.29, 2.3, 2.3]}, "next_atom_beyond_those_A": 2.74, "Voronoi_volume_A3": 11.5, "Bader_charge_e": -0.44}, "top_over_its_two_ends_eV": {"r²SCAN": [0.0, 0.0]}, "top_over_the_lowest_form_eV": {"r²SCAN": 0.05}}, {"hop": 2, "between_forms": ["A", "B"], "atoms_that_move_A": [["H", 1.21]], "H_at_the_top": {"height_A": 0.01, "neighbours_A": {"W": [1.88, 1.9, 1.93]}, "next_atom_beyond_those_A": 2.62, "Voronoi_volume_A3": 12.6, "Bader_charge_e": -0.51}, "top_over_its_two_ends_eV": {"r²SCAN": [0.09, 0.05]}, "top_over_the_lowest_form_eV": {"r²SCAN": 0.09}}, {"hop": 3, "between_forms": ["D", "D"], "atoms_that_move_A": [["H", 0.53]], "H_at_the_top": {"height_A": 1.31, "neighbours_A": {"W": [1.97, 2.02, 2.27, 2.27, 2.39, 2.48]}, "next_atom_beyond_those_A": 3.33, "Voronoi_volume_A3": 11.5, "Bader_charge_e": -0.42}, "top_over_its_two_ends_eV": {"r²SCAN": [0.01, 0.01]}, "top_over_the_lowest_form_eV": {"r²SCAN": 0.19}}, {"hop": 4, "between_forms": ["D", "A"], "atoms_that_move_A": [["H", 1.78]], "H_at_the_top": {"height_A": 0.85, "neighbours_A": {"W": [1.92, 1.98, 2.01]}, "next_atom_beyond_those_A": 2.45, "Voronoi_volume_A3": 12.1, "Bader_charge_e": -0.49}, "top_over_its_two_ends_eV": {"r²SCAN": [0.04, 0.23]}, "top_over_the_lowest_form_eV": {"r²SCAN": 0.23}}, {"hop": 5, "between_forms": ["F", "G"], "atoms_that_move_A": [["H", 1.84]], "H_at_the_top": {"height_A": 2.67, "neighbours_A": {"W": [1.75, 1.77, 1.8]}, "next_atom_beyond_those_A": 2.29, "Voronoi_volume_A3": 9.2, "Bader_charge_e": -0.59}, "top_over_its_two_ends_eV": {"r²SCAN": [0.36, 0.25]}, "top_over_the_lowest_form_eV": {"r²SCAN": 1.18}}, {"hop": 6, "between_forms": ["E", "I"], "atoms_that_move_A": [["H", 1.31]], "H_at_the_top": {"height_A": 3.27, "neighbours_A": {"W": [1.75, 1.77, 1.77]}, "next_atom_beyond_those_A": 2.27, "Voronoi_volume_A3": 8.8, "Bader_charge_e": -0.58}, "top_over_its_two_ends_eV": {"r²SCAN": [0.52, 0.19]}, "top_over_the_lowest_form_eV": {"r²SCAN": 1.25}}, {"hop": 7, "between_forms": ["H", "J"], "atoms_that_move_A": [["H", 1.14]], "H_at_the_top": {"height_A": 3.63, "neighbours_A": {"W": [1.76, 1.78, 1.78]}, "next_atom_beyond_those_A": 2.29, "Voronoi_volume_A3": 8.9, "Bader_charge_e": -0.57}, "top_over_its_two_ends_eV": {"r²SCAN": [0.26, 0.17]}, "top_over_the_lowest_form_eV": {"r²SCAN": 1.27}}, {"hop": 8, "between_forms": ["J", "I"], "atoms_that_move_A": [["H", 1.19]], "H_at_the_top": {"height_A": 3.8, "neighbours_A": {"W": [1.75, 1.76, 1.77]}, "next_atom_beyond_those_A": 2.31, "Voronoi_volume_A3": 8.8, "Bader_charge_e": -0.56}, "top_over_its_two_ends_eV": {"r²SCAN": [0.26, 0.31]}, "top_over_the_lowest_form_eV": {"r²SCAN": 1.36}}], "lowest_route_along_[1-10]": {"hops_in_a_repeat": 6, "repeat_A": {"[1-10]": 4.48, "[33-1]": 0.0}, "highest_hop": 4, "migration_barrier_eV": {"r²SCAN": 0.23, "PBEsol": 0.16, "RPBE": 0.18}}, "lowest_route_along_[33-1]": {"hops_in_a_repeat": 8, "repeat_A": {"[1-10]": 0.0, "[33-1]": 6.91}, "highest_hop": 8, "migration_barrier_eV": {"r²SCAN": 1.36, "PBEsol": 1.33, "RPBE": 1.26}}}], "result": {"in the perfect crystal": {"carried_in_r²SCAN_by": "H as an interstitial", "activation_energy_eV": {"r²SCAN": 0.22, "PBEsol": 0.21, "RPBE": 0.2}}, "along [1-10]": {"carried_in_r²SCAN_by": "H as an interstitial", "activation_energy_eV": {"r²SCAN": 0.23, "PBEsol": 0.16, "RPBE": 0.18}}, "along [33-1]": {"carried_in_r²SCAN_by": "H as an interstitial", "activation_energy_eV": {"r²SCAN": 1.36, "PBEsol": 1.33, "RPBE": 1.26}}, "segregation_energy_eV_negative_if_bound": {"r²SCAN": -1.16, "PBEsol": -1.13, "RPBE": -1.07}, "easiest_top_over_the_lowest_state_in_the_perfect_crystal_eV": {"r²SCAN": -0.93, "PBEsol": -0.97, "RPBE": -0.89}, "easiest_direction_less_the_perfect_crystal_eV": {"r²SCAN": 0.01, "PBEsol": -0.05, "RPBE": -0.02}, "agreement": "In r²SCAN, PBEsol and RPBE the difference is within 0.05 eV of zero.", "with_the_segregation_energy_counted": {"about": "That difference plus the segregation energy is the change in the activation energy of the flux of H, while it's dilute and in equilibrium with the perfect crystal. A strongly bound one soon fills its sites, and then gains less.", "easiest_direction_less_the_perfect_crystal_eV": {"r²SCAN": -1.15, "PBEsol": -1.18, "RPBE": -1.09}, "agreement": "The methods agree on the sign. In r²SCAN, PBEsol and RPBE that flux has a lower activation energy along the boundary. They span 0.09 eV, or 8% of the largest."}, "log10_rates": {"about": "The common logarithm of (kT/h) exp(−E/kT), per second, with that activation energy as E. The prefactor is assumed, and entropies and correlation are left out, so it may be off by a few powers of ten.", "at_100_C": {"easiest direction": {"r²SCAN": 9.8, "PBEsol": 10.7, "RPBE": 10.5, "spread": 0.9}, "perfect crystal": {"r²SCAN": 9.9, "PBEsol": 10.1, "RPBE": 10.2, "spread": 0.3}}, "at_400_C": {"easiest direction": {"r²SCAN": 11.4, "PBEsol": 11.9, "RPBE": 11.8, "spread": 0.5}, "perfect crystal": {"r²SCAN": 11.5, "PBEsol": 11.6, "RPBE": 11.6, "spread": 0.1}}}}, "structures": {"of": "H as an interstitial, at the boundary, relaxed in r²SCAN", "cell_A": [[4.4816, 6.9066, 0.0], [-4.4816, 6.9066, 0.0], [0.0, 0.0, 26.3751]], "boundary_at_z_A": 13.19, "symbols": "W W W W W W W W W W W W W W W W W W W W W W W W W W W W W W W W W W W W W W W W W W W W W W W W W W W W W W W W W W W W W W W W W W W W W W W W W W W W W W W W W W W W W W W W W W W W W W W W W W W W H", "lowest_form_A": [[3.36, 4.74, 0.91], [1.12, 0.14, 1.13], [3.36, 2.19, 1.66], [3.36, 4.65, 24.53], [1.12, 2.42, 25.36], [3.36, 0.31, 25.9], [1.12, 5.02, 25.92], [3.36, 11.64, 0.91], [1.12, 7.05, 1.13], [3.36, 9.09, 1.66], [3.36, 11.56, 24.53], [1.12, 9.33, 25.36], [3.36, 7.21, 25.9], [1.12, 11.92, 25.92], [1.12, 4.37, 2.31], [3.36, 6.62, 2.75], [1.12, 1.86, 3.23], [3.36, 4.03, 3.82], [1.12, 6.24, 4.28], [3.36, 1.5, 4.8], [1.12, 3.68, 5.32], [3.36, 5.87, 5.83], [1.12, 1.14, 6.33], [3.36, 3.33, 6.86], [1.12, 5.51, 7.38], [3.36, 0.78, 7.88], [1.11, 2.98, 8.37], [3.36, 5.15, 8.92], [1.11, 0.41, 9.42], [3.36, 2.63, 9.87], [1.11, 4.8, 10.51], [3.35, 6.92, 10.96], [1.12, 2.26, 11.33], [3.32, 4.47, 12.1], [1.12, 6.61, 12.71], [3.36, 1.9, 12.74], [1.12, 2.16, 14.11], [3.35, 6.78, 14.34], [1.13, 4.71, 14.86], [3.36, 2.52, 15.51], [1.12, 0.28, 15.95], [3.36, 5.04, 16.44], [1.12, 2.88, 17.02], [3.36, 0.67, 17.48], [1.12, 5.4, 18.01], [3.36, 3.22, 18.53], [1.12, 1.04, 19.03], [3.36, 5.77, 19.54], [1.12, 3.58, 20.06], [3.36, 1.4, 20.58], [1.12, 6.13, 21.08], [3.36, 3.94, 21.57], [1.12, 1.76, 22.13], [3.36, 6.51, 22.62], [1.12, 4.29, 23.07], [3.36, 2.12, 23.73], [1.12, 0.0, 24.17], [1.12, 11.27, 2.31], [3.36, 13.52, 2.75], [1.12, 8.77, 3.23], [3.36, 10.93, 3.82], [1.12, 13.14, 4.28], [3.36, 8.41, 4.8], [1.12, 10.59, 5.32], [3.36, 12.77, 5.83], [1.12, 8.05, 6.33], [3.36, 10.23, 6.86], [1.12, 12.42, 7.38], [3.36, 7.69, 7.88], [1.12, 9.88, 8.37], [3.35, 12.06, 8.93], [1.11, 7.32, 9.43], [3.36, 9.54, 9.88], [1.12, 11.7, 10.51], [3.35, 13.82, 10.97], [1.12, 9.18, 11.34], [3.36, 11.4, 12.15], [1.14, 13.54, 12.67], [3.36, 8.81, 12.73], [1.13, 9.06, 14.12], [3.36, 13.66, 14.3], [1.16, 11.6, 14.9], [3.37, 9.44, 15.51], [1.12, 7.18, 15.95], [3.37, 11.95, 16.43], [1.12, 9.78, 17.03], [3.37, 7.58, 17.49], [1.13, 12.31, 18.01], [3.36, 10.13, 18.53], [1.12, 7.95, 19.03], [3.36, 12.67, 19.54], [1.12, 10.49, 20.06], [3.36, 8.31, 20.58], [1.12, 13.04, 21.08], [3.36, 10.84, 21.57], [1.12, 8.67, 22.13], [3.36, 13.42, 22.63], [1.12, 11.2, 23.07], [3.36, 9.03, 23.73], [1.12, 6.91, 24.17], [4.44, 5.32, 13.48]], "top_of_the_easiest_route_A": [[3.36, 4.74, 0.91], [1.12, 0.14, 1.13], [3.36, 2.19, 1.66], [3.36, 4.65, 24.53], [1.12, 2.42, 25.36], [3.36, 0.31, 25.9], [1.12, 5.02, 25.92], [3.36, 11.64, 0.91], [1.12, 7.05, 1.13], [3.36, 9.09, 1.66], [3.36, 11.56, 24.53], [1.12, 9.33, 25.36], [3.36, 7.21, 25.9], [1.12, 11.92, 25.92], [1.12, 4.37, 2.31], [3.36, 6.62, 2.75], [1.12, 1.86, 3.23], [3.36, 4.03, 3.82], [1.12, 6.24, 4.28], [3.36, 1.51, 4.8], [1.12, 3.69, 5.32], [3.36, 5.87, 5.83], [1.12, 1.15, 6.34], [3.36, 3.33, 6.86], [1.12, 5.52, 7.38], [3.36, 0.79, 7.88], [1.12, 2.99, 8.37], [3.36, 5.16, 8.93], [1.12, 0.42, 9.43], [3.36, 2.64, 9.87], [1.12, 4.81, 10.52], [3.36, 6.94, 10.98], [1.12, 2.28, 11.34], [3.35, 4.5, 12.13], [1.11, 6.62, 12.7], [3.36, 1.92, 12.74], [1.12, 2.16, 14.11], [3.35, 6.76, 14.31], [1.11, 4.7, 14.86], [3.36, 2.5, 15.52], [1.12, 0.27, 15.94], [3.35, 5.02, 16.44], [1.12, 2.87, 17.02], [3.36, 0.66, 17.48], [1.12, 5.4, 18.0], [3.36, 3.22, 18.53], [1.12, 1.03, 19.03], [3.36, 5.76, 19.53], [1.12, 3.58, 20.06], [3.36, 1.4, 20.58], [1.12, 6.13, 21.08], [3.36, 3.93, 21.57], [1.12, 1.76, 22.13], [3.36, 6.51, 22.62], [1.12, 4.29, 23.07], [3.36, 2.12, 23.72], [1.12, 0.0, 24.17], [1.12, 11.28, 2.31], [3.36, 13.53, 2.75], [1.12, 8.77, 3.23], [3.36, 10.94, 3.82], [1.12, 13.14, 4.28], [3.36, 8.41, 4.8], [1.12, 10.6, 5.32], [3.36, 12.78, 5.83], [1.12, 8.06, 6.34], [3.36, 10.24, 6.86], [1.12, 12.42, 7.38], [3.36, 7.7, 7.89], [1.12, 9.89, 8.37], [3.36, 12.07, 8.93], [1.12, 7.32, 9.43], [3.36, 9.55, 9.88], [1.12, 11.72, 10.52], [3.36, 13.84, 10.98], [1.12, 9.19, 11.34], [3.36, 11.42, 12.15], [1.15, 13.56, 12.66], [3.36, 8.83, 12.74], [1.12, 9.05, 14.11], [3.36, 13.66, 14.3], [1.13, 11.6, 14.85], [3.36, 9.43, 15.51], [1.12, 7.18, 15.94], [3.36, 11.94, 16.42], [1.12, 9.78, 17.02], [3.36, 7.57, 17.48], [1.12, 12.3, 18.0], [3.36, 10.12, 18.52], [1.12, 7.94, 19.03], [3.36, 12.67, 19.53], [1.12, 10.48, 20.06], [3.36, 8.3, 20.58], [1.12, 13.03, 21.08], [3.36, 10.84, 21.57], [1.12, 8.67, 22.13], [3.36, 13.41, 22.62], [1.12, 11.19, 23.07], [3.36, 9.03, 23.72], [1.12, 6.91, 24.17], [3.82, 4.92, 14.04]]}, "run_times": ["search for forms and paths on the learned potential PET-MAD, 13 runs (100 to 129 atoms): 1 to 374 s each on 8 vCPUs (AMD EPYC, AMD EPYC 9755, Intel Xeon).", "search for forms and paths on the learned potential PET-MAD (101 atoms): 4,621 s on 16 vCPUs (AMD EPYC 9755).", "force constants on the learned potential PET-MAD, from which DFT's optimiser starts, 10 runs (100 to 101 atoms): 45 to 140 s each on 8 vCPUs (AMD EPYC 9755).", "r²SCAN relaxations of forms, paths and saddles in the DFT code, 13 runs (100 to 101 atoms): 22 to 109 s each on one H100.", "r²SCAN single point, with a search for lower electronic states, in the DFT code, 23 runs (100 to 129 atoms): 33 to 46 s each on one H100.", "PBEsol stresses of the perfect crystal, for its lattice, in the DFT code (1 atoms): 4 s on 16 vCPUs (AMD EPYC).", "PBEsol single point, with a search for lower electronic states, in the DFT code, 7 runs (100 to 101 atoms): 19 to 27 s each on one H100.", "RPBE stresses of the perfect crystal, for its lattice, in the DFT code (1 atoms): 5 s on 16 vCPUs (AMD EPYC).", "RPBE single point, with a search for lower electronic states, in the DFT code, 7 runs (100 to 101 atoms): 20 to 22 s each on one H100.", "r²SCAN relaxations of forms, paths and saddles in the DFT code, 3 runs (128 to 129 atoms): 517 to 1,057 s each on 8 vCPUs (AMD EPYC 9755).", "PBEsol single point, with a search for lower electronic states, in the DFT code, 4 runs (128 to 129 atoms): 151 to 413 s each on 16 vCPUs (Intel Xeon).", "RPBE single point, with a search for lower electronic states, in the DFT code, 4 runs (128 to 129 atoms): 161 to 369 s each on 16 vCPUs (AMD EPYC, Intel Xeon).", "r²SCAN single point, with a search for lower electronic states, in the DFT code (128 atoms): 710 s on 16 vCPUs (Intel Xeon)."]}